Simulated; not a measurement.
{"material": "amorphous Hf₇₉Zr₂₁ oxynitride with 7% N", "nominal_atomic_percent": {"Hf": 26.94, "N": 4.61, "O": 61.29, "Zr": 7.16}, "how_its_cells_were_made": "The learned potential PET-MAD-S 1.6 cooled 6 melts of about 98 atoms (starting temperature 4200 to 4500 K) at 94 to 280 K/ps, with its pressure corrected to DFT's, to 45% of their starting temperature, and then to 300 K in a few ps. VASP, in r²SCAN+rVV10 without spin, then relaxed each glass's atoms and volume at 0 K. Springs kept the hot anions from pairing. So fast a quench leaves more disorder than a real glass has, and the composition may really crystallise or unmix.", "cell": "Number 4 of 6. One cell's values scatter about the glass's.", "atoms_in_the_cell": {"Hf": 26, "N": 4, "O": 60, "Zr": 7}, "structure": {"method": "A learned potential's quench, last relaxed in r²SCAN+rVV10 by our DFT code.", "cubic_cell_side_angstrom": 10.622, "positions_angstrom": {"Hf": [[1.79, 8.97, 4.87], [2.87, 2.33, 0.49], [5.17, 4.41, 6.41], [6.52, 10.19, 1.7], [4.5, 7.73, 7.17], [7.63, 6.62, 5.23], [2.11, 9.73, 1.18], [2.63, 6.06, 0.72], [4.57, 6.8, 4.04], [10.6, 4.19, 5.84], [2.65, 4.05, 3.33], [1.65, 1.33, 5.9], [5.87, 3.68, 3.19], [7.31, 6.35, 1.69], [4.57, 1.49, 8.19], [10.1, 5.64, 0.15], [7.79, 7.62, 9.17], [5.69, 4.18, 10.15], [10.26, 6.25, 3.32], [6.6, 9.69, 5.04], [2.39, 4.57, 8.19], [9.58, 9.59, 0.4], [0.41, 7.26, 8.18], [7.97, 4.75, 8.17], [7.38, 0.92, 9.24], [4.79, 8.89, 10.2]], "N": [[7.63, 2.7, 3.35], [0.36, 10.6, 4.94], [1.05, 8.76, 6.92], [6.49, 4.36, 1.36]], "O": [[8.44, 7.1, 3.25], [5.47, 10.61, 9.25], [3.09, 0.05, 5.13], [8.46, 0.47, 7.65], [6.17, 8.02, 1.01], [8.45, 9.99, 2.28], [2.43, 2.33, 4.32], [0.92, 5.64, 7.1], [9.95, 2.07, 2.05], [9.86, 2.51, 5.04], [9.02, 7.52, 0.41], [1.7, 2.94, 9.51], [8.2, 8.55, 5.64], [4.54, 10.24, 1.17], [5.62, 6.46, 5.88], [7.45, 3.02, 9.63], [5.96, 4.72, 8.25], [4.2, 2.72, 2.4], [9.43, 5.71, 5.19], [4.59, 2.42, 10.05], [9.5, 6.06, 8.88], [6.37, 5.68, 3.56], [7.73, 6.62, 7.36], [7.08, 1.25, 0.82], [0.6, 7.77, 3.94], [4.08, 4.78, 4.61], [3.53, 5.97, 2.51], [1.35, 5.99, 9.63], [7.34, 5.79, 10.1], [3.78, 4.99, 10.06], [8.21, 0.4, 5.0], [6.34, 1.83, 7.47], [7.65, 9.6, 10.16], [0.74, 8.97, 10.04], [2.85, 9.37, 3.04], [5.79, 7.77, 8.83], [1.38, 3.16, 6.91], [5.63, 2.81, 5.12], [3.16, 8.0, 0.5], [3.66, 5.84, 7.37], [5.76, 0.23, 3.5], [9.39, 8.55, 8.24], [9.83, 3.71, 10.36], [0.78, 6.37, 1.55], [3.86, 3.28, 7.47], [7.35, 4.4, 6.14], [9.52, 0.89, 10.07], [5.44, 9.41, 6.52], [2.1, 4.01, 1.38], [3.39, 8.69, 8.6], [0.94, 4.75, 4.09], [0.26, 10.01, 1.87], [2.93, 0.7, 7.43], [9.06, 5.09, 1.81], [6.04, 8.19, 3.9], [3.4, 7.75, 5.35], [2.3, 1.05, 1.93], [2.5, 0.4, 10.17], [0.41, 0.72, 7.65], [9.44, 3.46, 7.55]], "Zr": [[1.8, 10.01, 8.49], [9.69, 0.69, 3.4], [9.61, 9.9, 6.57], [3.71, 0.71, 3.37], [10.46, 2.32, 8.92], [8.34, 2.95, 1.25], [7.68, 2.4, 5.37]]}}, "density": {"method": "The volume that VASP's r²SCAN+rVV10 gave after the learned potential's quench.", "known_error": "It was 4% from the measured density (root mean square) in 45 oxide glasses and dense films.", "g_per_cm3": 8.72}, "thermal_conductivity": {"method": "Calculated by the harmonic theory of Allen and Feldman, in r²SCAN+rVV10 without spin, by our plane-wave PAW DFT code. That relaxed the cell's atoms again at its volume, to 0.003 eV/Å, and found its force constants by perturbation theory, at 500 eV and Γ. They were interpolated to 4×4×4 wavevectors, with the long-ranged forces of the Born charges. A mode's diffusivity sums its couplings to the others by the heat flux, and we gave that sum's delta function a Gaussian's standard deviation of 1.1 meV, which is four spacings of the lower half of the modes. The modes have Bose–Einstein statistics, and the structure is frozen at every temperature. Anharmonicity, the long free paths of sound waves, any electrons' heat and a film's interfaces are left out.", "known_error": "It usually reads low, and it failed its check on films. For about 55 bulk oxide glasses at room temperature, it gave a median 0.8 of the measured value, and 0.65 to 1.1 for eight in ten. About a quarter of those were measured as diffusivities, which we multiplied by our own heat capacities. For 19 oxide and nitride films the median was 0.8 too, but that range was 0.5 to 1.6, and it predicted the changes between one laboratory's films no better than assuming none. In–Zn and In–Ga–Zn oxides read 0.45 to 0.75, and no oxide of Hf or Zr could be checked. Other temperatures are nearly unchecked, and the cold values can be much lower still, as Si₃N₄'s was at 100 K.", "at_300_k_w_per_m_k": 0.884, "along_x_y_and_z_at_300_k_w_per_m_k": [0.883, 0.865, 0.904], "by_temperature_w_per_m_k": {"100 K": 0.444, "150 K": 0.61, "200 K": 0.732, "250 K": 0.82, "300 K": 0.884, "400 K": 0.963, "500 K": 1.01, "600 K": 1.03}}, "dielectric_response": {"method": "Perturbation theory in r²SCAN+rVV10 by our DFT code, on a shifted 2×2×2 mesh, with the ions' part from the harmonic modes at Γ. One soft mode can dominate that part in a cell.", "known_error": "These weren't themselves checked against measurements. In 356 oxide cells both constants were a median 2% above those of a method in VASP, whose static constant erred by about 25% against measured oxides. That one was 1.6 to 1.8 times too high for five of nine films with much La or Zr, and only 0.4 to 0.6 of the four highest measured constants, those of Nb₂O₅, SrTa₂O₆, LaLuO₃ and a bismuth borate.", "electronic_dielectric_constant": 4.72, "static_dielectric_constant": 24.3, "mean_born_charges_e": {"Hf": 5.06, "N": -3.24, "O": -2.58, "Zr": 5.15}}, "notes_on_the_results": {"remarks": ["2 of the 6 melts showed Bragg peaks at first, and ended amorphous only when cooled again, faster."]}, "run_times": ["r²SCAN+rVV10 relaxation, perturbation theory with a field and Allen–Feldman sums in our DFT code (97 atoms): 955 s on 16 vCPUs (AMD EPYC)."]}